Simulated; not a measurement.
{"formula": "WNi9Sb2", "space_group": "P4/mmm", "property": "magnetic ground state among collinear orders", "method": {"name": "r²SCAN", "program": "dft", "known_error": "On metals of V to Ni other than oxides and halides in our tests, it told rightly whether a magnet has a net moment or is an antiferromagnet in 82 of 96, made strong magnets' net moments 14% too large on average, and gave moments to 13 of 22 that have no magnetic order. Its competing phases and elements may have used any of our builds. Put on one zero, their energies agreed within 0.13 meV per atom in nine of ten, but about one magnetic run in fifty ended in another state."}, "notes": ["The moments are spins alone, and a site's is that within a sphere whose radius is about 0.4 of its atom's shortest bond.", "A label such as Ni1 counts that element's sites, in the structure's order.", "The values with spin–orbit coupling rest on a further run, with no atom moved and the spins started along c. All the others leave it out.", "Moments that are too large can reverse the polarisation's sign, as they do in iron.", "In our tests r²SCAN made most magnetic metals' net moments too large, a few by over half. A weak moment can be several times too large, and even a large one may not be real."], "caution": "Some of these results are doubtful; see the notes after them.", "structure": {"cell": {"a": 3.654, "c": 11.079}, "sites": [["W", "1a", 0, 0, 0], ["Ni", "1c", 0.5, 0.5, 0], ["Ni", "2e", 0, 0.5, 0.5], ["Ni", "2h", 0.5, 0.5, 0.3272], ["Ni", "4i", 0, 0.5, 0.1554], ["Sb", "2g", 0, 0, 0.3324]], "relaxed_in": "r²SCAN", "starting_structure": "a calculated one from the Alexandria database"}, "values": {"magnetic_order": "ferromagnetic", "kind_of_order_is_decided_in_this_method": false, "net_moment_μB_per_formula_unit": 1.76, "magnetisation_T": 0.14, "site_moments_μB": {"W": 0.14, "Ni1": 0.03, "Ni2": 0.37, "Ni3": 0.23, "Ni4": 0.09}, "spin_polarisation_at_fermi_level_percent": -9, "with_spin_orbit": {"sizes_of_spin_moments_μB": {"Ni": {"from": 0.03, "to": 0.37}}, "net_spin_moment_μB_per_formula_unit": 1.62}, "without_it_on_the_same_k_points": {"sizes_of_spin_moments_μB": {"Ni": {"from": 0.03, "to": 0.38}}, "net_spin_moment_μB_per_formula_unit": 1.76}, "list_of_orders": [{"order": "parallel spins", "energy_meV_per_magnetic_atom": 0}, {"order": "spins opposed in all of the Ni3–Ni3 pairs at 7.25 Å", "energy_meV_per_magnetic_atom": 0.6}, {"order": "no moments", "energy_meV_per_magnetic_atom": 7.3}]}, "ground_state": {"method": "r²SCAN", "program": "dft", "energy_above_hull_meV_per_atom": 68}, "notes_on_the_results": {"notes": ["By their coarse meshes of k-points, the list's energies can be several meV off.", "The polarisation is averaged over about 0.1 eV, and is negative since it favours the minority spin.", "The magnetic order is undecided, since the lowest states are too close to rank with confidence. One of them has opposed spins and no net moment, and the values are for another. DFT often gives a metal weak moments that the real one lacks, so this one's may not be real.", "This is the lowest state found from 14 collinear starts. The list's distances and energies, per magnetic atom, are from rougher runs with fewer k-points, on the structure relaxed from parallel spins. With the full k-points, and relaxed only where that promised a gain, the best other state lies 1.0 meV per magnetic atom higher. The atoms that count as magnetic here are 4/9 of the Ni."]}}